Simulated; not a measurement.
{"formula": "HfV2Ni4As4", "space_group": "Pm", "property": "electric field gradients and quadrupole couplings", "method": {"name": "r²SCAN", "program": "our DFT code", "known_error": "In our tests on 74 crystals, none a known magnet or with a U, 83 quadrupole couplings lay typically 10% from the measured ones, but small ones can be far off, and in four salts with nearly degenerate d orbitals Fe's Mössbauer splittings were mostly 1.6 to 3 times too large."}, "notes": ["The gradients are for atoms at rest. Vzz is the tensor's principal value of largest size. A coupling is the size of eQVzz/h, for the isotope's tabulated quadrupole moment Q (Stone, IAEA, INDC(NDS)-0833, 2021). A site's number counts its element's sites in the structure's order.", "Spin–orbit coupling is left out, which can move the gradients at and beside Hf. In our tests it moved some heavy elements' by next to nothing, and Bi's in Bi₂Se₃ by over half.", "The gradient at Ni1, Ni2, Ni3 and Ni4 is less sure than the known error says. In our repeats of gradients over 0.3 × 10²¹ V/m² that passed our other checks, our DFT code's and VASP's sizes differed by over a quarter at 17 of 48 sites of Ni and 12 of 44 of Ir, against 4% of all others.", "The gradients are those of the magnetic state, whose order, uneven filling of the orbitals or slight distortion can give a site a gradient or an asymmetry that the structure's symmetry forbids. Where it makes a site's atoms differ, the largest is given. An NQR line leaves out the hyperfine field of that order, which would split it.", "The remaining notes are on the crystal's structure and ground state.", "r²SCAN can give a metal moments that are too large, or that the real one lacks, and can choose the wrong order."], "caution": "Some of these results are doubtful; see the notes after them.", "structure": {"cell": {"a": 6.105, "b": 3.742, "c": 7.026, "beta": 90.55}, "sites": [["Hf", "1a", 0, 0, 0], ["V", "1b", 0.064, 0.5, 0.3694], ["V", "1b", 0.5455, 0.5, 0.497], ["Ni", "1a", 0.3707, 0, 0.2488], ["Ni", "1a", 0.8879, 0, 0.6259], ["Ni", "1b", 0.156, 0.5, 0.7414], ["Ni", "1b", 0.6834, 0.5, 0.1232], ["As", "1a", 0.2762, 0, 0.576], ["As", "1a", 0.759, 0, 0.3174], ["As", "1b", 0.3087, 0.5, 0.0594], ["As", "1b", 0.7546, 0.5, 0.7964]], "relaxed_in": "r²SCAN", "starting_structure": "a calculated one from the Open Quantum Materials Database"}, "values": {"sites": {"Hf": {"Vzz_1e21_V_per_m2": -12.2, "asymmetry": 0.75, "isotope": "177Hf", "quadrupole_coupling_size_MHz": 995, "highest_NQR_line_MHz": 200}, "V1": {"Vzz_1e21_V_per_m2": -2.12, "asymmetry": 0.61, "isotope": "51V", "quadrupole_coupling_size_MHz": 2.67, "highest_NQR_line_MHz": 0.549}, "V2": {"Vzz_1e21_V_per_m2": 2.65, "asymmetry": 0.82, "isotope": "51V", "quadrupole_coupling_size_MHz": 3.34, "highest_NQR_line_MHz": 0.664}, "Ni1": {"Vzz_1e21_V_per_m2": 2.25, "asymmetry": 0.29, "isotope": "61Ni", "quadrupole_coupling_size_MHz": 8.83, "highest_NQR_line_MHz": 4.48}, "Ni2": {"Vzz_1e21_V_per_m2": 2.14, "asymmetry": 0.87, "isotope": "61Ni", "quadrupole_coupling_size_MHz": 8.37, "highest_NQR_line_MHz": 4.68}, "Ni3": {"Vzz_1e21_V_per_m2": 1.67, "asymmetry": 0.37, "isotope": "61Ni", "quadrupole_coupling_size_MHz": 6.54, "highest_NQR_line_MHz": 3.34}, "Ni4": {"Vzz_1e21_V_per_m2": 1.57, "asymmetry": 0.14, "isotope": "61Ni", "quadrupole_coupling_size_MHz": 6.13, "highest_NQR_line_MHz": 3.08}, "As1": {"Vzz_1e21_V_per_m2": 6.73, "asymmetry": 0.88, "Vzz_axis": "towards a neighbouring Ni", "isotope": "75As", "quadrupole_coupling_size_MHz": 50.6, "highest_NQR_line_MHz": 28.4}, "As2": {"Vzz_1e21_V_per_m2": -4.56, "asymmetry": 0.25, "Vzz_axis": "at 45° to its shortest bond (to Ni)", "isotope": "75As", "quadrupole_coupling_size_MHz": 34.3, "highest_NQR_line_MHz": 17.3}, "As3": {"Vzz_1e21_V_per_m2": 5.3, "asymmetry": 0.13, "Vzz_axis": "at 60° to its shortest bond (to Ni)", "isotope": "75As", "quadrupole_coupling_size_MHz": 39.9, "highest_NQR_line_MHz": 20.0}, "As4": {"Vzz_1e21_V_per_m2": 11.2, "asymmetry": 0.86, "Vzz_axis": "at 50° to its shortest bond (to Ni)", "isotope": "75As", "quadrupole_coupling_size_MHz": 84.3, "highest_NQR_line_MHz": 47.1}}}, "ground_state": {"method": "r²SCAN", "program": "our DFT code", "energy_above_hull_meV_per_atom": 0, "magnetic_order": "antiferromagnetic"}, "notes_on_the_results": {"notes": ["By Löwdin's projections, As1's p orbital along the axis of Vzz holds 1.26 electrons, and the two across it 1.33 each on average; As3's p orbital along the axis of Vzz holds 1.28 electrons, and the two across it 1.32 each on average; As4's p orbital along the axis of Vzz holds 1.20 electrons, and the two across it 1.32 each on average. These counts move charge from anions to cations, so they compare only between sites with like neighbours, and to about 0.03 electron. In our tests an imbalance of under 0.2 electron followed the gradient poorly.", "At Hf, V1, V2, Ni1, Ni2, Ni3 and Ni4, a coarser mesh of k-points may change the gradient by up to a quarter, or by 0.04 × 10²¹ V/m² where it is small.", "Where the asymmetry is near 1, Vzz's sign and axis say little."]}, "run_times": {"this_property": ["Our DFT code, r²SCAN single point with electric field gradients, 2 runs (22 atoms, spin-polarised): 2.7 min (288 k-points) and 12 min (720 k-points) on 16 vCPUs (AMD EPYC).", "Our DFT code, r²SCAN single point (22 atoms, 288 k-points, spin-polarised): 3.7 min on 16 vCPUs (AMD EPYC).", "Together these used 5.0 vCPU-hours."]}}